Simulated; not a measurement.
{"formula": "Cs2NiO2", "space_group": "I4/mmm", "property": "lattice thermal conductivity", "of": {"temperature_K": 300}, "method": {"name": "the phonons' Boltzmann equation with three-phonon, four-phonon and isotope scattering but none by spins, and wave-like tunnelling between branches, on forces from r²SCAN+U+rVV10", "program": "The DFT code, phono3py 4.13 and FourPhonon 1.3, with our own scripts for the force constants", "known_error": "In our tests near 300 K, some in PBEsol, crystals that were too anharmonic for this method or had imaginary modes came out at 0.3 to 4 times the measured value."}, "notes": ["The crystal is taken as perfectly ordered, and any mixing of its elements on one kind of site, as in a solid solution, would usually lower the conductivity, and greatly if their masses differ widely.", "Wavevectors q are in the reciprocal axes of the conventional cell.", "The remaining notes are on the crystal's structure and ground state.", "In our tests on oxides, the gap in r²SCAN with a U missed measured ones by 0.5 eV on average, and was about as often too wide as too narrow.", "r²SCAN+U+rVV10 can choose the wrong magnetic order, or give one to a crystal that really has none."], "caution": "Some of these results are doubtful; see the notes after them.", "structure": {"cell": {"a": 4.336, "c": 13.553}, "sites": [["Cs", "4e", 0, 0, 0.3477], ["Ni", "2a", 0, 0, 0], ["O", "4e", 0, 0, 0.1248]], "relaxed_in": "r²SCAN+U+rVV10 (U = 2.4 eV on Ni)", "starting_structure": "a calculated one from the Materials Project"}, "values": {"conductivity_W_per_m_K": null}, "ground_state": {"method": "r²SCAN+U+rVV10", "program": "dft", "energy_above_hull_meV_per_atom": 0, "magnetic_order": "antiferromagnetic"}, "notes_on_the_results": {"notes": ["The conductivity isn't settled, since at 300 K the calculated widths of its phonons are on average 9.7% of their frequencies, and we trust this perturbation theory only up to 8%. Without four-phonon scattering, whose calculated rates are unsure once they are so high, the mean width would be 5.1%. The fitted force constants give no imaginary phonon.", "The solution itself came to 1.55 W/(m K), as a mean over directions. That and the figures below may be far off, and count as no values. In our tests, crystals that were too anharmonic mostly came out at 0.4 to 0.9 times their measured conductivities, but CuI at 4 times. The force constants were fitted to the forces in 62 randomly displaced supercells, with Born charges found by perturbation theory with PBEsol+U, on the crystal as relaxed in that, with a U of 6.2 eV on Ni.", "By direction, the solution came to 1.48 W/(m K) in the plane of a and b, and 1.71 along c.", "The forces are those of the antiferromagnetic state that was calculated, at 0 K. Its spins then have less symmetry than the crystal, so the fit averages the force constants over their domains, and misses the harmonic forces by 0.7%. Heat that the spins carry is left out, and so is their scattering of phonons. That scattering would lower the lattice's part, above all where the spins are disordered. In our test at 300 K, MnF₂, MnO and MnTe, and NiO and Fe₂O₃ with a U, came out at 0.7 to 1.4 times their measured conductivities, but Cr₂O₃ at 3.4 times.", "The heat capacity is 1.44 MJ/(m³ K). In displacements as large as classical thermal motion's, the cubic forces are 26% of the harmonic ones. The strongest bonds set that figure, which says little of a loosely held atom. Over all the modes, most of which carry little heat, the phonons' widths are on average 9.7% of their frequencies, and would be 5.1% without four-phonon scattering. Four-phonon collisions make 21% of the scattering of those that carry the heat.", "Half of the heat is carried by phonons below 33 cm⁻¹, and nine tenths below 70, in a spectrum that reaches 886 and whose widest gap runs from 263 to 716. Half is carried by free paths of over 13 nm, in modes that hold 2.4% of the heat capacity. Half is carried by phonons that are faster than 1.4 km/s, and half by those that live longer than 8.5 ps. These medians follow whichever modes still carry the heat, so more scattering can raise them.", "By frequency, in steps of 10 cm⁻¹ from zero, the shares of the heat are 8, 17, 21, 17, 14, 8, 6, 5 and 1%, with 4% above 90. By branch, counted from the lowest at each wavevector, the first 6 carry 36, 21, 23, 4, 6 and 6%, and the other 9 together 4%.", "These are the 8 modes with the largest shares of the heat on this mesh of 2,890 wavevectors, each with its number of equivalent wavevectors, its frequency, speed and lifetime, and their joint share: branch 3 at q = (1/17, 0, 1/5), ×8, 21 cm⁻¹, 3.2 km/s, 42 ps, 4.5%; branch 3 at q = (1/17, 0, 0), ×4, 13 cm⁻¹, 2.8 km/s, 82 ps, 3.6%; branch 1 at q = (1/17, 1/17, 0), ×4, 8 cm⁻¹, 1.2 km/s, 400 ps, 2.8%; branch 1 at q = (1/17, 0, 0), ×4, 6 cm⁻¹, 1.3 km/s, 230 ps, 2.1%; branch 1 at q = (1/17, 1/17, 1/5), ×8, 10 cm⁻¹, 1.3 km/s, 120 ps, 1.7%; branch 3 at q = (0, 0, 1/5), ×2, 18 cm⁻¹, 3.6 km/s, 39 ps, 1.6%; branch 3 at q = (1/17, 1/17, 1/5), ×8, 25 cm⁻¹, 3.0 km/s, 14 ps, 1.1%; branch 3 at q = (2/17, 0, 1/5), ×8, 29 cm⁻¹, 2.8 km/s, 17 ps, 1.1%. The modes nearest Γ also stand for the longer waves that the mesh misses, so their shares, and those of the lowest frequencies, depend on the mesh. The four-phonon rates are sampled at random, so the lifetime and share of a mode that is scattered mostly that way can be far off.", "It would be 32% higher without four-phonon scattering, the same with one isotope of each element, and 1% lower by relaxation times, which treat every collision as resisting the flow. Tunnelling between modes gives 9% of it, or 0.15 W/(m K), which is left out of the shares of the heat above. Our own correction for the longest sound waves, which phono3py's mesh samples poorly, gives 8% of the conductivity. In grains of 100 nm, whose walls scatter every phonon, it is 1.21 W/(m K), or 78% as much. That includes 0.15 W/(m K) of tunnelling, which was calculated again with the walls' scattering added to the modes' widths. Of the heat in those grains, tunnelling aside, half is carried below 38 cm⁻¹ and nine tenths below 74, and the lowest three branches carry 75%. With tunnelling, the conductivity within such a grain is 1.14 W/(m K) along a, 1.14 along b and 1.35 along c. Tunnelling isn't calculated again for the mean values without four-phonon scattering and with one isotope of each element, but is held at 0.15 W/(m K).", "By the fitted force constants, the lowest optical mode at Γ is 47 cm⁻¹, moving the atoms mostly perpendicular to c, with 87% of its kinetic energy on Cs and 13% on O; and the lowest mode of the waves that double the cell, at the zone-boundary point q = (0, 0, 1), is 30 cm⁻¹, moving the atoms mostly perpendicular to c, with 88% of its kinetic energy on Cs and 12% on O. Under 40 cm⁻¹ the fit can be off by tens of cm⁻¹, and can hide a weak instability. A mode can be low because its atoms are heavy, so these shares needn't show which atom is held most loosely.", "At 300 K its phonons are strongly damped. Heat then also shifts their frequencies, which is left out, and can change the value by a third or more.", "A separate calculation of its harmonic spectrum, by frozen waves, found no imaginary mode at its own wavevectors."]}, "run_times": {"this_property": ["Drawing of randomly displaced supercells: 1 s on 4 vCPUs (Intel Xeon).", "r²SCAN+U+rVV10 single point, 66 runs (spin-polarised): from 14 s (30 atoms, 4 k-points) to 96 s (50 atoms, 2×2×2 k-mesh) on 16 vCPUs (AMD EPYC), summing to 37 min.", "PBEsol+U single point, 2 runs (10 atoms, spin-polarised): 10 s (36 k-points) and 20 s (144 k-points) on 4 vCPUs (AMD EPYC).", "PBEsol+U relaxation (10 atoms, 36 k-points, spin-polarised, 5 steps): 16 s on 4 vCPUs (AMD EPYC).", "PBEsol+U single point with band energies, 2 runs (10 atoms, 144 k-points, spin-polarised): 12 s (bands at 54 k-points) and 16 s (bands at 99 k-points) on 16 vCPUs (AMD EPYC).", "PBEsol+U DFPT permittivity and Born charges with their ground state (10 atoms, 80 k-points, 80-point k-mesh for the field's response in a reduced basis, 384-point k-mesh for the sum of the electric susceptibility, spin-polarised): 3.0 min on 16 vCPUs (AMD EPYC).", "phono3py and FourPhonon, phonon Boltzmann transport with three-phonon scattering and randomly sampled four-phonon processes, after a fit of force constants to given forces (5 atoms, 2,890 three-phonon q-points): 3.7 min on 16 vCPUs (AMD EPYC).", "Together these used 12 vCPU-hours."]}}